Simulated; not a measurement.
{"formula": "Li5ScPd6", "space_group": "Cmmm", "property": "plasma frequency and Fermi velocity", "method": {"name": "r²SCAN", "program": "The DFT code and BoltzTraP2 26.3.1", "known_error": "In our tests on 28 metals, its plasma frequencies missed the measured ones by 13% in the median and were mostly too high, most of all in the magnets Fe and FeSn, at 1.7 and 2.6 times the measured."}, "notes": ["BoltzTraP2 interpolated the bands from 220 irreducible k-points. The sums over the Fermi surface are at 300 K, without spin–orbit coupling. The plasma frequency is Drude's, unscreened. All electrons are taken to have one mean free path λ, which isn't calculated. Correlations that make electrons heavier are left out."], "values": {"plasma_frequency_eV": 5.62, "rms_fermi_velocity_1e5_m_per_s": 8.82, "resistivity_times_mean_free_path_1e-16_ohm_m2": 14.5, "lowest_plasma_frequency_eV": 5.08, "highest_plasma_frequency_eV": 5.93, "resistivity_times_mean_free_path_along_best_axis_1e-16_ohm_m2": 13.0, "resistivity_times_mean_free_path_along_worst_axis_1e-16_ohm_m2": 17.6}, "structure": {"cell": {"a": 4.274, "b": 12.71, "c": 6.11}, "sites": [["Li", "2a", 0, 0, 0], ["Li", "4i", 0, 0.333, 0], ["Li", "4j", 0, 0.3302, 0.5], ["Sc", "2d", 0, 0, 0.5], ["Pd", "4l", 0, 0.5, 0.2382], ["Pd", "8n", 0, 0.169, 0.2447]], "relaxed_in": "r²SCAN", "starting_structure": "a calculated one from the Alexandria database"}, "ground_state": {"method": "r²SCAN", "program": "dft", "energy_above_hull_meV_per_atom": 0, "magnetic_order": "none"}, "notes_on_the_results": {"notes": ["The plasma frequency is 5.93 eV along a, 5.80 along c and 5.08 along b, with a root mean square of 5.62. On their own k-mesh, these sums have 0.21 states per eV and atom at the Fermi level.", "The resistivity times λ is 13.0 × 10⁻¹⁶ Ω m² along a, 13.6 along c and 17.6 along b, with a harmonic mean of 14.5."]}, "run_times": {"this_property": ["r²SCAN single point with band energies, 3 runs (12 atoms, 270 k-points): from 13 s (bands at 320 k-points) to 19 s (bands at 220 k-points) on 16 vCPUs (Intel Xeon), summing to 48 s.", "BoltzTraP2, band interpolation and Boltzmann transport, 2 runs (12 atoms, 5 bands): 10 s (88 irreducible k-points) and 11 s (220 irreducible k-points) on 4 vCPUs (AMD EPYC).", "Together these used 14 vCPU-minutes."]}}